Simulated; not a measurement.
{"formula": "Cs3VBr7", "space_group": "P4/mbm", "property": "effective masses", "method": {"name": "r²SCAN+U+rVV10 without spin–orbit coupling or phonons, as the bare bands' conductivity masses, averaged over each edge's carriers at 300 K", "program": "The DFT code and BoltzTraP2 26.3.1"}, "notes": ["A carrier's mass is the harmonic mean over directions.", "The distance to the next band is the least at one k-point, among the states within 0.1 eV of the edge.", "A density-of-states mass is that of one band with both spins which would hold as many carriers.", "Spin–orbit coupling splits a degenerate valence top, and can make the holes' density-of-states mass lighter.", "The moments are held in their order, which a real crystal may have lost at 300 K. Another order, even of nearly the same energy, can halve or double a heavy mass.", "These masses can depend strongly on the U, and with the same U two codes differed by a quarter in one of our tests. Real carriers in such a crystal may hop as small polarons, which are left out.", "The remaining notes are on the crystal's structure and ground state.", "In our tests on five chlorides and bromides, the gap in r²SCAN with a U was up to 1.5 eV too narrow.", "r²SCAN+U+rVV10 can choose the wrong magnetic order, or give one to a crystal that really has none.", "A U can give moments to a compound with one d electron that really has none, as it does the metal SrVO₃, and VO₂, whose ions really pair."], "caution": "Some of these results are doubtful; see the notes after them.", "structure": {"cell": {"a": 10.388, "c": 7.403}, "sites": [["Cs", "2a", 0, 0, 0], ["Cs", "4h", 0.1766, 0.6766, 0.5], ["V", "2d", 0, 0.5, 0], ["Br", "2b", 0, 0, 0.5], ["Br", "4g", 0.1694, 0.6694, 0], ["Br", "8k", 0.381, 0.881, 0.2363]], "relaxed_in": "r²SCAN+U+rVV10 (U = 1 eV on V)", "starting_structure": "a calculated one from the Alexandria database"}, "values": {"electron_mass_mₑ": 1.4, "electron_masses_by_direction_mₑ": {"in the ab plane": 1.6, "along c": 1.1}, "electron_density_of_states_mass_mₑ": 0.76, "effective_density_of_conduction_states_at_300_K_per_cm3": 1.7e+19, "conduction_bottom_at": "Γ", "distance_to_the_next_conduction_band_of_its_spin_eV": 0.11, "distance_to_the_conduction_bottom_of_the_other_spin_eV": 1.07, "hole_mass_mₑ": 4.2, "hole_masses_by_direction_mₑ": {"in the ab plane": 5.5, "along c": 2.9}, "hole_density_of_states_mass_mₑ": 11, "effective_density_of_valence_states_at_300_K_per_cm3": 8.9e+20, "valence_top_at": "M", "distance_to_the_next_valence_band_of_its_spin_eV": 0.0, "distance_to_the_valence_top_of_the_other_spin_eV": 0.02}, "ground_state": {"method": "r²SCAN+U+rVV10", "program": "dft", "energy_above_hull_meV_per_atom": 48, "magnetic_order": "ferromagnetic", "kind_of_order_is_decided_in_this_method": false}, "notes_on_the_results": {"notes": ["Two bands of one spin meet at the valence top, to within 5 meV.", "HSE06 puts the valence top at Γ, so the holes' masses may differ from these.", "The gap of these bands, 0.55 eV, is well under HSE06's, 1.49, but HSE06 can overstate the gaps of such compounds, so either may be the nearer.", "The real crystal may be a metal, without these band edges.", "A check of the slopes at some points suggests that the interpolation makes the holes about 8% too heavy.", "The remaining notes are on the crystal's structure and ground state.", "The magnetic order is undecided, since the lowest states are too close to rank with confidence. The spins lie 7.3 Å or more apart and hardly couple, so they would be paramagnetic at all but the lowest temperatures.", "The gap depends on the order: in r²SCAN+U+rVV10 and on the same k-points, another state, with opposed spins and no net moment, has a gap that is 0.23 eV wider."], "on_the_method": {"known_error": "We have no test on magnets or on bands as narrow as its holes', whose masses depend strongly on the functional and the U, and whose real carriers often hop as small polarons."}}, "run_times": {"this_property": ["r²SCAN+U+rVV10 single point with band energies, 6 runs (22 atoms, 72 k-points, spin-polarised): from 24 s (bands at 15 k-points) to 2.7 min (bands at 320 k-points) on 16 vCPUs (AMD EPYC), summing to 8.5 min.", "BoltzTraP2, band interpolation and Boltzmann transport (22 atoms, 30 bands, 362 irreducible k-points): 9 s on 4 vCPUs (Intel Xeon).", "Together these used 2.3 vCPU-hours."]}}